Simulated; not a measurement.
{"material": "amorphous SiO₂/largely crystalline HfO₂ with an oxide layer of 75% Y and 25% La", "family": "dipole layers between amorphous silica and largely crystalline hafnia", "design": {"dopant": "Y", "codopant": "La", "share": 25}, "added_cations_1e14_per_cm2": {"La": 1.81, "Y": 5.44}, "method": "Learned potentials made this structure. NEP89 quenched the two films, and PET-MAD relaxed them, and then, with every mass set to 25 u, melted the middle of the stack at 5000 K, held it at 3200 K for 4.5 ps, cooled it to 1400 K in 9 ps and then to 100 K, and relaxed it. r²SCAN at 500 eV (PAW, Γ point, dipole correction) then relaxed it for up to 12 steps, towards 0.12 eV/Å. Atoms tagged 0 stayed where the potentials put them, and those tagged 2 moved as one body. The undoped stacks' and crystalline oxides' values were calculated beforehand in the DFT code, with the same PAW files. A threshold shift is the vacuum step of a blank, which is the same stack with a layer of HfO₂, less this stack's.", "check_against_measurements": "This method missed its check: for six elements, differences between mean shifts were 0.32 V off, where 0.25 was allowed and predicting no change gives 0.44. That supports a large change's direction, and not its size. The other quantities are unchecked. Measured with Y alone, in other stacks: −0.14 V for 0.1 nm of its oxide, and −0.22 V for 0.7 nm (Zheng et al., IEEE Transactions on Electron Devices, 2022).", "limits": "There is no silicon channel, gate metal or fixed charge, and the layer was put at the interface by hand. The potentials have no explicit long-range electrostatics. PET-MAD's energies favour large dipoles more than r²SCAN's do, so it probably exaggerates differences between layers. The slab's free faces can set its gap. The melt's height is fixed by an assumed volume for each oxide, which the added thickness mostly repeats.", "note": "This is one small glass. Its step scatters from glass to glass by 0.6 to 1.2 V, depending on the layer, so only the mean of many is a prediction. A state's shares are as the DFT code divides it among the atoms, and another division would give other shares.", "zero_of_the_shifts": "The blank only adds HfO₂ to HfO₂, which should shift nothing, yet its vacuum step lies 0.26 ± 0.05 V from that of the stack with no layer, for an unknown cause. So the zero of these shifts is unsure by about that much, and those from the blank were mostly more negative than the measured ones.", "threshold_shift_of_all_cells_V": {"mean": -0.357, "standard_error": 0.072, "cells": 128, "mean_from_the_stack_with_no_layer": -0.092}, "r2SCAN": {"vacuum_step_hafnia_less_silica_eV": -0.432, "slab_gap_eV": 3.673, "highest_filled_state_shares": {"Si": 0.0, "O": 0.95, "Hf": 0.02, "Y": 0.01, "La": 0.02}, "lowest_empty_state_shares": {"Si": 0.0, "O": 0.46, "Hf": 0.53, "Y": 0.01, "La": 0.01}, "threshold_shift_V": -1.363, "largest_force_left_eV_per_angstrom": 0.097, "dopants": {"La": {"effective_coordination_number": 5.19, "oxygen_bond_angstrom": 2.442, "share_of_its_oxygens_on_Si": 0.46, "share_of_its_oxygens_on_Hf": 0.54}, "Y": {"effective_coordination_number": 5.11, "oxygen_bond_angstrom": 2.253, "share_of_its_oxygens_on_Si": 0.46, "share_of_its_oxygens_on_Hf": 0.64}}, "Si_O_Si_bridges": 40, "oxygens_on_one_Si": 16, "O_O_bonds": 0}, "structure_from_the_learned_potentials": {"cell_angstrom": [10.5, 10.5, 29.0], "elements": "Si O O Si O O Si O O O O O O O O O O O Si Si O Si O O O O Si Si O O Si O O Si Si O Si O Si Si O O O O Si Si O O O O O O O Si Si O O O Si Si Si O O Si O O O Si O O O Si O O O O Hf O O O O Hf O O O O Hf O O O O O O Hf O Hf O O Hf O O O O Hf Hf Hf Hf Hf O Hf Hf Hf Hf O Hf Hf Hf O Hf O O O O Hf O Hf O O O O O O O O O O Hf O O Hf O Hf O O O O O O Y Y O O La La Y Y Y O O O Y O O O", "tags": "00100110100011011001000010011011101100100111100001101101110010010111010111121121111211222212122221221222112121112122112211122111221212221122211211111111111111111111", "positions_angstrom": [[9.808, 4.388, 6.048], [6.827, 3.411, 7.842], [0.108, 6.91, 13.648], [0.954, 9.727, 6.495], [6.502, 7.398, 5.499], [4.964, 6.558, 9.779], [2.957, 4.488, 9.156], [2.878, 5.903, 8.404], [8.486, 7.968, 9.781], [0.759, 0.532, 5.51], [5.803, 4.938, 6.051], [9.678, 7.114, 7.503], [9.314, 4.472, 12.736], [5.174, 1.573, 11.626], [9.866, 4.404, 7.663], [3.133, 8.326, 9.461], [1.864, 8.518, 16.615], [4.779, 7.23, 7.336], [6.358, 0.833, 6.483], [7.255, 10.032, 13.115], [8.28, 4.0, 5.654], [10.03, 7.358, 5.94], [0.396, 3.266, 5.555], [7.738, 0.859, 7.382], [6.033, 3.862, 10.528], [0.888, 8.255, 5.814], [6.811, 3.658, 6.245], [8.785, 9.381, 10.553], [2.876, 10.041, 11.536], [4.859, 0.7, 7.199], [10.361, 3.945, 9.15], [4.094, 7.756, 12.051], [10.243, 2.732, 10.423], [3.263, 0.778, 7.634], [5.775, 3.212, 9.036], [5.952, 3.576, 13.165], [3.914, 7.117, 8.68], [10.159, 9.804, 7.517], [6.311, 2.801, 11.854], [6.037, 6.415, 6.695], [4.265, 3.652, 8.661], [1.153, 4.943, 12.15], [5.923, 1.618, 9.307], [1.474, 3.855, 8.98], [3.79, 8.862, 10.893], [0.844, 1.93, 6.36], [7.196, 6.24, 7.853], [6.655, 10.052, 5.502], [10.175, 5.834, 5.373], [3.209, 4.507, 10.761], [9.29, 4.809, 10.09], [2.39, 1.992, 6.923], [10.119, 9.252, 11.46], [2.492, 4.032, 12.197], [7.415, 8.677, 5.896], [5.716, 9.634, 13.281], [9.093, 0.207, 9.6], [3.396, 0.981, 9.284], [9.21, 0.554, 8.029], [8.287, 7.394, 8.271], [1.066, 9.926, 16.395], [6.299, 2.237, 5.639], [8.869, 8.301, 5.252], [4.839, 0.79, 10.18], [10.222, 1.77, 7.56], [5.866, 6.25, 13.652], [7.57, 0.968, 13.751], [9.143, 3.687, 11.321], [7.6, 8.695, 7.539], [7.612, 9.876, 11.527], [2.43, 9.941, 7.163], [0.13, 5.273, 13.367], [3.613, 9.188, 14.921], [5.88, 8.158, 15.919], [7.945, 8.445, 18.635], [6.202, 9.164, 23.736], [7.351, 1.622, 15.663], [5.041, 7.881, 18.693], [2.703, 9.167, 23.738], [7.916, 2.64, 11.523], [9.64, 10.45, 20.095], [10.237, 8.921, 13.567], [6.314, 5.491, 19.996], [4.448, 6.761, 21.734], [9.742, 5.564, 20.098], [7.62, 0.099, 17.038], [4.446, 2.764, 23.31], [9.7, 6.725, 23.695], [0.95, 9.486, 21.925], [2.7, 3.912, 23.748], [7.681, 2.23, 18.716], [6.198, 1.471, 23.681], [1.908, 0.699, 15.823], [2.7, 0.101, 22.205], [0.942, 1.516, 21.725], [6.202, 0.102, 22.208], [4.446, 1.511, 21.725], [2.241, 2.501, 18.402], [9.701, 0.105, 22.211], [9.702, 9.169, 23.743], [2.78, 0.475, 20.113], [4.451, 9.484, 21.919], [7.95, 1.515, 21.729], [4.452, 8.018, 23.315], [3.222, 2.653, 20.008], [7.88, 0.312, 19.105], [0.948, 2.763, 23.315], [4.287, 9.523, 19.627], [6.195, 3.912, 23.738], [3.963, 8.257, 16.8], [8.111, 6.641, 19.509], [1.062, 6.128, 19.28], [7.953, 8.018, 23.316], [6.394, 3.303, 16.36], [6.198, 5.352, 22.214], [2.699, 5.353, 22.221], [6.691, 3.941, 18.243], [10.227, 9.307, 15.594], [0.951, 8.02, 23.32], [9.698, 1.473, 23.686], [5.276, 1.117, 15.421], [2.616, 8.426, 19.936], [4.011, 10.099, 17.753], [9.7, 5.355, 22.222], [7.953, 6.764, 21.733], [4.934, 7.94, 14.037], [2.768, 4.96, 20.071], [2.84, 6.643, 17.94], [7.951, 4.238, 21.928], [7.954, 9.486, 21.923], [6.142, 10.412, 20.047], [2.7, 6.724, 23.691], [8.237, 8.947, 13.901], [2.696, 1.47, 23.676], [0.949, 4.239, 21.933], [6.203, 6.722, 23.686], [0.923, 9.547, 19.548], [3.232, 3.238, 15.669], [4.446, 4.235, 21.923], [7.948, 2.766, 23.315], [9.698, 3.914, 23.747], [4.383, 6.046, 19.154], [4.867, 2.787, 19.027], [0.946, 6.766, 21.737], [5.053, 5.106, 17.614], [9.167, 2.308, 15.879], [0.696, 5.164, 17.623], [3.55, 4.701, 13.183], [4.035, 1.821, 17.058], [4.859, 4.606, 15.052], [0.107, 7.84, 19.011], [2.216, 2.444, 12.256], [0.704, 2.88, 16.485], [3.59, 0.746, 13.928], [1.62, 6.316, 16.003], [1.074, 0.719, 11.39], [5.058, 5.65, 11.724], [0.617, 4.696, 14.779], [7.938, 5.499, 17.938], [0.554, 10.469, 17.838], [7.912, 8.577, 16.454], [5.105, 9.718, 10.344], [0.875, 10.497, 13.34], [3.7, 6.624, 15.367]]}, "structure_after_r2SCAN": {"cell_angstrom": [10.5, 10.5, 29.0], "elements": "Si O O Si O O Si O O O O O O O O O O O Si Si O Si O O O O Si Si O O Si O O Si Si O Si O Si Si O O O O Si Si O O O O O O O Si Si O O O Si Si Si O O Si O O O Si O O O Si O O O O Hf O O O O Hf O O O O Hf O O O O O O Hf O Hf O O Hf O O O O Hf Hf Hf Hf Hf O Hf Hf Hf Hf O Hf Hf Hf O Hf O O O O Hf O Hf O O O O O O O O O O Hf O O Hf O Hf O O O O O O Y Y O O La La Y Y Y O O O Y O O O", "tags": "00100110100011011001000010011011101100100111100001101101110010010111010111121121111211222212122221221222112121112122112211122111221212221122211211111111111111111111", "positions_angstrom": [[9.808, 4.388, 6.048], [6.827, 3.411, 7.842], [-0.027, 7.012, 13.629], [0.954, 9.727, 6.495], [6.502, 7.398, 5.499], [4.96, 6.579, 9.779], [2.948, 4.485, 9.14], [2.878, 5.903, 8.404], [8.45, 7.98, 9.778], [0.759, 0.532, 5.51], [5.803, 4.938, 6.051], [9.678, 7.114, 7.503], [9.209, 4.603, 12.652], [5.086, 1.654, 11.608], [9.866, 4.404, 7.663], [3.091, 8.332, 9.395], [1.593, 8.685, 16.367], [4.779, 7.23, 7.336], [6.358, 0.833, 6.483], [7.068, 10.121, 13.0], [8.28, 4.0, 5.654], [10.03, 7.358, 5.94], [0.396, 3.266, 5.555], [7.738, 0.859, 7.382], [6.007, 3.899, 10.519], [0.888, 8.255, 5.814], [6.811, 3.658, 6.245], [8.693, 9.411, 10.536], [2.694, 10.088, 11.439], [4.859, 0.7, 7.199], [10.352, 3.982, 9.15], [3.909, 7.792, 11.99], [10.172, 2.79, 10.403], [3.263, 0.778, 7.634], [5.772, 3.221, 9.042], [5.892, 3.681, 13.14], [3.914, 7.117, 8.68], [10.159, 9.804, 7.517], [6.262, 2.852, 11.866], [6.037, 6.415, 6.695], [4.265, 3.652, 8.661], [1.064, 5.09, 12.061], [5.914, 1.626, 9.312], [1.46, 3.856, 8.965], [3.646, 8.917, 10.845], [0.844, 1.93, 6.36], [7.196, 6.24, 7.853], [6.655, 10.052, 5.502], [10.175, 5.834, 5.373], [3.164, 4.527, 10.742], [9.246, 4.87, 10.032], [2.39, 1.992, 6.923], [9.984, 9.268, 11.482], [2.371, 4.119, 12.151], [7.415, 8.677, 5.896], [5.537, 9.714, 13.153], [9.106, 0.222, 9.598], [3.376, 1.033, 9.26], [9.21, 0.554, 8.029], [8.287, 7.394, 8.271], [0.807, 10.113, 16.279], [6.299, 2.237, 5.639], [8.869, 8.301, 5.252], [4.791, 0.838, 10.177], [10.222, 1.77, 7.56], [5.708, 6.373, 13.646], [7.335, 1.079, 13.617], [9.056, 3.765, 11.268], [7.6, 8.695, 7.539], [7.472, 9.959, 11.416], [2.43, 9.941, 7.163], [0.022, 5.393, 13.276], [3.42, 9.353, 14.799], [5.638, 8.36, 15.847], [7.638, 8.721, 18.569], [5.891, 9.433, 23.612], [7.107, 1.837, 15.532], [4.747, 8.093, 18.608], [2.393, 9.436, 23.614], [7.867, 2.693, 11.503], [9.349, 10.709, 19.966], [10.058, 9.021, 13.565], [6.016, 5.729, 19.881], [4.137, 7.03, 21.609], [9.438, 5.821, 19.972], [7.357, 0.354, 16.943], [4.136, 3.032, 23.186], [9.389, 6.994, 23.57], [0.639, 9.755, 21.8], [2.389, 4.181, 23.623], [7.387, 2.48, 18.668], [5.887, 1.74, 23.556], [1.652, 0.884, 15.702], [2.39, 0.37, 22.08], [0.632, 1.785, 21.6], [5.891, 0.371, 22.083], [4.135, 1.78, 21.6], [2.005, 2.71, 18.296], [9.39, 0.374, 22.086], [9.391, 9.438, 23.618], [2.492, 0.702, 19.997], [4.14, 9.753, 21.794], [7.64, 1.784, 21.604], [4.141, 8.286, 23.19], [2.93, 2.896, 19.917], [7.576, 0.549, 19.015], [0.637, 3.032, 23.19], [3.984, 9.732, 19.524], [5.884, 4.181, 23.613], [3.704, 8.472, 16.693], [7.808, 6.897, 19.4], [0.757, 6.365, 19.14], [7.642, 8.287, 23.191], [6.131, 3.471, 16.318], [5.888, 5.621, 22.089], [2.388, 5.622, 22.096], [6.425, 4.181, 18.178], [9.91, 9.539, 15.546], [0.64, 8.289, 23.195], [9.387, 1.742, 23.561], [5.042, 1.302, 15.325], [2.306, 8.632, 19.803], [3.712, 10.302, 17.642], [9.389, 5.624, 22.097], [7.643, 7.033, 21.608], [4.72, 8.054, 13.96], [2.455, 5.204, 19.945], [2.57, 6.873, 17.809], [7.64, 4.507, 21.803], [7.643, 9.755, 21.798], [5.818, 10.669, 19.92], [2.39, 6.994, 23.566], [8.047, 9.05, 13.79], [2.385, 1.739, 23.551], [0.638, 4.508, 21.808], [5.892, 6.991, 23.561], [0.624, 9.763, 19.46], [3.004, 3.44, 15.647], [4.135, 4.504, 21.798], [7.638, 3.035, 23.19], [9.387, 4.184, 23.622], [4.085, 6.252, 19.032], [4.587, 3.074, 18.963], [0.635, 7.035, 21.612], [4.785, 5.33, 17.49], [8.91, 2.51, 15.739], [0.412, 5.382, 17.496], [3.428, 4.75, 13.156], [3.828, 2.04, 17.001], [4.662, 4.787, 15.06], [-0.193, 8.075, 18.85], [2.031, 2.543, 12.198], [0.482, 3.035, 16.398], [3.383, 0.902, 13.859], [1.419, 6.451, 15.878], [0.893, 0.774, 11.363], [4.983, 5.682, 11.738], [0.504, 4.77, 14.663], [7.632, 5.776, 17.821], [0.363, 10.661, 17.736], [7.651, 8.802, 16.406], [4.99, 9.76, 10.349], [0.691, 10.59, 13.3], [3.486, 6.797, 15.256]]}, "run_times": ["melt and quench of 2 cells with the learned potential PET-MAD, 64 runs (164 atoms): 2,254 to 5,238 s each on 4 vCPUs (AMD EPYC, Intel Xeon).", "r²SCAN relaxation, 128 runs (164 atoms): 128 to 759 s each on 16 vCPUs (AMD EPYC, Intel Xeon).", "HSE06 single point, 4 runs (164 atoms): 476 to 512 s each on 16 vCPUs (AMD EPYC)."]}